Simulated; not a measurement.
{"defect": "Al in place of Hf", "place": "10.4 Å from the electrode's outer plane at interface 1, in the monoclinic HfO₂", "stack": "monoclinic HfO₂(010) between Mo(110) electrodes", "series": ["Al in place of the oxide's cation, in a stack of monoclinic HfO₂(010) between Mo(110) electrodes, by its depth", "Impurities in place of the oxide's cation in the middle of the oxide, in a stack of monoclinic HfO₂(010) between Mo(110) electrodes, by the element", "Al in place of the oxide's cation in the middle of the oxide, for monoclinic HfO₂ between electrodes, by the electrode"], "model": "The clean cell has 243 atoms and an area of 107 Å², with sides of 10.6 and 10.2 Å. It repeats the electrode and the oxide with no vacuum, so it's a shorted capacitor with two interfaces, whose outer planes of metal are 21.0 Å apart. The electrode is 5 atomic planes of bcc Mo(110). It's strained by +2.5% and −1.0% in the plane, to fit the oxide, which has r²SCAN's lattice. The oxide has its exact formula, with no further oxygen for the electrode. From interface 1 to 2, its planes of 8 cations have 8, 16, 16, 16, 16, 16, 16 and 8 O atoms before, between and after them. The learned potential PET-MAD annealed its faces from 2200 K, with springs that kept the electrode whole and the layers from mixing. r²SCAN took the lowest of 3 such stacks, tried 14 local disturbances on it (none of the last round lowered it by over 0.06 eV), and relaxed its atoms and period. It is one model, and a real interface has many structures.", "method": "Plane-wave PAW DFT, with waves that fade out about a cutoff of 510 eV and end at 561, a shifted 2×2×1 k-mesh and 0.2 eV of Gaussian smearing, extrapolated to none. The meta-GGA r²SCAN and the screened hybrid HSE06 each relaxed all the atoms, and the meta-GGA LAK is a single point on r²SCAN's structures. Each functional's last run had a search for lower electronic states, and a free spin unless a note says otherwise. A hybrid gives the oxide the widest gap of these, and is the least suited to the metal. The learned potential PET-MAD relaxed 14 starts at this site. r²SCAN relaxed 4 of the resulting forms, and then the lowest with its ions moved as for a higher and a lower charge. HSE06 began from r²SCAN's lowest, from any near rival of another charge, and with those moves if a level lay near the Fermi level. Before r²SCAN's lowest form was chosen, another learned potential relaxed 64 distortions of the best so far, which gave no new form to try. The lattice is the clean stack's. Every formation energy includes r²SCAN's step to a 4×4×1 mesh, which is +0.02 eV. The oxide's band edges are its bulk's in the same functional, lined up by the potential at its inner atoms. The cell is neutral, so any charge on the defect comes from the electrodes, whose Fermi level sets it. Every value is for this cell's 9.4 × 10¹³ defects per cm², with no correction to a lone defect. Inside the oxide that density favours smaller charges, lowers a positive defect's levels and raises a negative one's. No value has vibrations or temperature.", "known_errors": "Against 10 measured barriers for electrons, in stacks with stoichiometric interfaces, HSE06 was 1.34 eV off on average (42% of their size), mostly too low. That failed our check, as it did no better between like cases than predicting no change. Against 8 measured barriers for electrons, in stacks with oxidised interfaces, HSE06 was 0.80 eV off on average (25% of their size), mostly too low. That failed our check, as it did no better between like cases than predicting no change. A defect's shift of the barrier had the measured sign in 9 of 9 cases in HSE06, as a median over sites, though 7 of those medians were under 0.1 eV. No formation energy or size of a shift was checked. Where this model's barriers differ from a real gate's, a defect inside the oxide can take another charge there, and its energy differs by about its charge times that. In r²SCAN, doubling the cell's area (at one k-point) lowered the formation energies of charged defects inside the oxide by 0.07 to 0.21 eV in HfO₂ (four cases, averaging 3.5% of their mean size) and by 0.4 to 0.5 eV in SiO₂ (three, 23%). It moved two in amorphous Al₂O₃ by −0.1 and +0.7 eV, the second of which had rebuilt the small cell's glass, and two at an interface by up to 0.06 eV. A harder search, from other random starts, agreed within 0.02 eV in 22 of 23 sampled cases, and lowered one O vacancy in a glass by 1.4 eV (23%). Both used only PET-MAD. Further starts from another learned potential lowered 5 of 50 cases by over 0.1 eV, by a median of 0.4 eV (19%) and up to 4.8, and the method says whether this case had those. No search annealed, so a lower form can still be missed, above all in a glass.", "conventions": "A formation energy exchanges atoms with fcc Al and hcp Hf. A solid element has its r²SCAN structure and no spin, and a hybrid's energy for a metal is a doubtful zero. Edges and peaks count from the Fermi level, and the near atoms' places from the defect, with z rising through the oxide from interface 1 to 2. The barrier runs from the Fermi level to the oxide's conduction edge, and HSE06's is for its own relaxed stack. The bands' shift fades towards a far electrode because the two are shorted. A peak is one in the density of Kohn–Sham states on the oxide's atoms near the defect, between −5 and +2.8 eV, and isn't a charge transition level. An orbital of both spins that lay wholly on those atoms would count as two states. The defect's charge state counts from the clean site, and is inferred from the count of electrons, the spin and the electrode's gain of Bader electrons, where those agree. Other charge states are given if they were found within 0.7 eV in r²SCAN, or 0.35 in HSE06. The electrode's gain is a tenth to four fifths of the charge, since the oxide's polarisation offsets part of it, and its outer layer can take part.", "the_site_in_the_clean_stack_in_r²SCAN": [{"atom": "Hf156", "bonds_angstrom": ["O 2.05", "O 2.05", "O 2.15", "O 2.15", "O 2.17", "O 2.23", "O 2.24"], "bader_charge": 2.73}], "formation_energy_eV": {"HSE06": 2.36, "LAK": 2.26, "r²SCAN": 2.3}, "inferred_charge_state": {"HSE06": "−1", "LAK": "−1", "r²SCAN": "−1"}, "electron_barrier_of_the_clean_interface_eV": {"HSE06": 1.46, "LAK": 1.26, "r²SCAN": 1.12}, "agreement_of_the_functionals": {"formation_energy": "the same sign in all, with a spread of 0.10 eV, or 4% of its mean size"}, "relaxed_structure": {"HSE06": {"bonds_angstrom": {"Al244": {"O164": 1.85, "O153": 1.92, "O140": 1.93, "O147": 2.06, "O168": 2.14, "O173": 2.15}}, "largest_move_of_a_host_atom_angstrom": {"within 5 Å": 0.3, "beyond": 0.11}, "near_atoms_angstrom": {"Al244": [0.0, 0.0, 0.0], "O164": [-0.13, 1.53, 1.03], "O153": [1.57, 0.86, -0.69], "O140": [-1.02, 0.76, -1.46], "O147": [0.93, -1.47, -1.11], "O168": [-1.39, -1.01, 1.27], "O173": [1.19, -1.0, 1.49], "O150": [-1.75, -1.75, -1.25], "Hf161": [1.59, 2.61, 0.36], "Hf137": [2.42, -0.16, -2.21], "Hf163": [2.36, -2.4, 0.35], "Hf182": [-0.24, -2.38, 2.47], "O177": [2.51, 1.59, 1.87], "Hf136": [-2.79, -0.22, -2.16], "Hf134": [-0.26, -2.41, -2.58], "O145": [0.22, 3.47, -1.17], "O166": [0.67, -3.48, 1.02]}}, "r²SCAN": {"bonds_angstrom": {"Al244": {"O164": 1.85, "O153": 1.93, "O140": 1.94, "O147": 2.07, "O173": 2.1, "O168": 2.12}}, "largest_move_of_a_host_atom_angstrom": {"within 5 Å": 0.3, "beyond": 0.11}}}, "electrons": {"HSE06": {"oxide_edges_nearest_the_defect_in_the_clean_stack_eV": {"valence": -4.21, "conduction": 1.48}, "those_edges_as_the_layer_of_defects_shifts_them_eV": {"valence": -3.94, "conduction": 1.74}, "peaks_that_it_adds_in_that_gap": "none found", "bader_electrons_gained_by_the_electrode": -0.24, "bader_charges": {"Al244": 2.59, "O164": -1.46, "O153": -1.44, "O140": -1.46, "O147": -1.48, "O168": -1.46, "O173": -1.44}, "their_changes_from_the_clean_stack": {"O164": -0.09, "O153": -0.08, "O140": -0.1, "O147": -0.07, "O168": -0.05, "O173": -0.03}, "spin_on_the_near_atoms_muB": 0.0, "shift_of_the_oxide's_bands_eV_by_distance_from_that_interface": {"4 Å": 0.11, "7 Å": 0.22, "11 Å": 0.27, "14 Å": 0.2, "17 Å": 0.1}}, "LAK": {"oxide_edges_nearest_the_defect_in_the_clean_stack_eV": {"valence": -3.53, "conduction": 1.27}, "those_edges_as_the_layer_of_defects_shifts_them_eV": {"valence": -3.25, "conduction": 1.55}, "peaks_that_it_adds_in_that_gap": "none found", "bader_electrons_gained_by_the_electrode": -0.24, "bader_charges": {"Al244": 2.6, "O164": -1.46, "O153": -1.44, "O140": -1.47, "O147": -1.48, "O173": -1.45, "O168": -1.47}, "their_changes_from_the_clean_stack": {"O164": -0.09, "O153": -0.07, "O140": -0.1, "O147": -0.06, "O173": -0.04, "O168": -0.06}, "spin_on_the_near_atoms_muB": 0.0, "shift_of_the_oxide's_bands_eV_by_distance_from_that_interface": {"4 Å": 0.12, "7 Å": 0.24, "11 Å": 0.28, "14 Å": 0.21, "17 Å": 0.1}}, "r²SCAN": {"oxide_edges_nearest_the_defect_in_the_clean_stack_eV": {"valence": -3.46, "conduction": 1.13}, "those_edges_as_the_layer_of_defects_shifts_them_eV": {"valence": -3.19, "conduction": 1.4}, "peaks_that_it_adds_in_that_gap": "none found", "bader_electrons_gained_by_the_electrode": -0.22, "bader_charges": {"Al244": 2.6, "O164": -1.44, "O153": -1.42, "O140": -1.44, "O147": -1.46, "O173": -1.43, "O168": -1.45}, "their_changes_from_the_clean_stack": {"O164": -0.1, "O153": -0.08, "O140": -0.11, "O147": -0.07, "O173": -0.04, "O168": -0.06}, "spin_on_the_near_atoms_muB": 0.0, "shift_of_the_oxide's_bands_eV_by_distance_from_that_interface": {"4 Å": 0.11, "7 Å": 0.23, "11 Å": 0.27, "14 Å": 0.2, "17 Å": 0.1}}}, "run_times": ["search of the defect's forms with the learned potential PET-MAD (243 atoms): 144 s on 16 vCPUs (Intel Xeon).", "relaxation with r²SCAN (243 atoms): 127 s on 16 vCPUs (AMD EPYC).", "single point with r²SCAN, 4 runs (243 atoms): 264 to 1,184 s each on 32 vCPUs (AMD EPYC, Intel Xeon).", "relaxation with r²SCAN, 6 runs (243 atoms): 361 to 934 s each on 32 vCPUs (AMD EPYC, Intel Xeon).", "relaxations with a learned potential, and not DFT (243 atoms): 14 s on one shared H100.", "single point with HSE06, 3 runs (243 atoms): 216 to 255 s each on one H200.", "relaxation with HSE06 (243 atoms): 44 s on one H100.", "relaxation with HSE06 (243 atoms): 68 s on one H200.", "single point with LAK, 2 runs (243 atoms): 887 to 1,169 s each on 32 vCPUs (AMD EPYC)."]}